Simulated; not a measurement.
{"series": "on α-cristobalite SiO₂(101) with 4.9 single silanols per nm²: first MMe₃ binds at O–H and loses Me as CH₄; and in this step one grafted Me takes a hydrogen from another and leaves as CH₄", "what_changes": "the central atom M", "about": "These values are gathered from the members' own records, and the series may have further members that aren't given here. A pair of members is compared in the methods that have both. The methods disagree on it if two put it in opposite orders, each by more than any stated margin, and it's otherwise too close to tell if one is within that margin. Signs are counted likewise. A percentage is null where the mean size is within the margin. Agreement between methods doesn't show that they're right.", "quantities": [{"quantity": "the barrier from the lowest earlier minimum on the surface to the saddle, in eV", "methods_and_checks": [{"for": ["Al", "Ga"], "about": "Plane-wave PAW DFT on slabs in the DFT code, with no zero-point terms. A learned potential proposed the structures, r²SCAN+rVV10 converged them, and any other method is a single point on those. This sort of step hasn't been checked against measurements. Where 17 of our saddles' energies from the gas were set against experiments, mostly for small molecules on silicon and metals, r²SCAN+rVV10 was off by 0.38 eV on average (70% of their mean size), and too low in 16. On the same structures the error was 0.30 eV (55%) in rev-vdW-DF2, 0.28 eV (51%) in RPBE. RPBE has no dispersion term, so can put a state that dispersion binds, as it does a large adsorbed molecule, far too high. The methods' agreement is therefore also counted without it. A value “on a cluster” is a hybrid's on the slab, corrected to the named method on a cluster that is cut from it, and so isn't independent of that hybrid's."}, {"for": ["In"], "about": "Plane-wave PAW DFT on slabs in the DFT code, with no zero-point terms. A learned potential proposed the structures, r²SCAN+rVV10 converged them, and any other method is a single point on those. This sort of step hasn't been checked against measurements. Where 17 of our saddles' energies from the gas were set against experiments, mostly for small molecules on silicon and metals, r²SCAN+rVV10 was off by 0.38 eV on average (70% of their mean size), and too low in 16. On the same structures the error was 0.30 eV (55%) in rev-vdW-DF2, 0.28 eV (51%) in RPBE. RPBE has no dispersion term, so can put a state that dispersion binds, as it does a large adsorbed molecule, far too high. The methods' agreement is therefore also counted without it."}], "members": [{"member": "Al", "note": "Its own record lists a doubt.", "r²SCAN+rVV10": 3.09, "CCSD(T) on a cluster": 3.46, "HSE06-D3(BJ)": 3.18, "rev-vdW-DF2": 2.98, "RPBE": 3.02, "ωB97M-V": 3.43}, {"member": "Ga", "note": "Its own record lists a doubt.", "r²SCAN+rVV10": 3.71, "CCSD(T) on a cluster": 4.0, "HSE06-D3(BJ)": 3.77, "rev-vdW-DF2": 3.61, "RPBE": 3.55, "ωB97M-V": 3.99}, {"member": "In", "note": "No path was found."}], "agreement": {"margin": 0.03, "all methods but CCSD(T) on a cluster and RPBE": {"on_each_member's_sign": {"agree": 2, "disagree": 0}, "on_each_pair's_order": {"agree": 1, "disagree": 0}}, "all methods": {"on_each_member's_sign": {"agree": 2, "disagree": 0}, "on_each_pair's_order": {"agree": 1, "disagree": 0}}, "HSE06-D3(BJ) against r²SCAN+rVV10": {"on_each_member's_sign": {"agree": 2, "disagree": 0}, "on_each_pair's_order": {"agree": 1, "disagree": 0}, "mean_difference": 0.075, "mean_absolute_difference_as_percent_of_the_mean_size": 2.2, "mean_absolute_difference_in_changes_between_members_as_percent_of_their_mean_size": 4.8}, "rev-vdW-DF2 against r²SCAN+rVV10": {"on_each_member's_sign": {"agree": 2, "disagree": 0}, "on_each_pair's_order": {"agree": 1, "disagree": 0}, "mean_difference": -0.105, "mean_absolute_difference_as_percent_of_the_mean_size": 3.1, "mean_absolute_difference_in_changes_between_members_as_percent_of_their_mean_size": 1.6}, "ωB97M-V against r²SCAN+rVV10": {"on_each_member's_sign": {"agree": 2, "disagree": 0}, "on_each_pair's_order": {"agree": 1, "disagree": 0}, "mean_difference": 0.31, "mean_absolute_difference_as_percent_of_the_mean_size": 9.1, "mean_absolute_difference_in_changes_between_members_as_percent_of_their_mean_size": 9.7}, "CCSD(T) on a cluster against r²SCAN+rVV10": {"on_each_member's_sign": {"agree": 2, "disagree": 0}, "on_each_pair's_order": {"agree": 1, "disagree": 0}, "mean_difference": 0.33, "mean_absolute_difference_as_percent_of_the_mean_size": 9.7, "mean_absolute_difference_in_changes_between_members_as_percent_of_their_mean_size": 12.9}, "RPBE against r²SCAN+rVV10": {"on_each_member's_sign": {"agree": 2, "disagree": 0}, "on_each_pair's_order": {"agree": 1, "disagree": 0}, "mean_difference": -0.115, "mean_absolute_difference_as_percent_of_the_mean_size": 3.4, "mean_absolute_difference_in_changes_between_members_as_percent_of_their_mean_size": 14.5}}}, {"quantity": "the largest rise on the whole way from the reactants to the products, any desorption included, in eV", "methods_and_checks": [{"for": ["Al", "Ga"], "about": "Plane-wave PAW DFT on slabs in the DFT code, with no zero-point terms. A learned potential proposed the structures, r²SCAN+rVV10 converged them, and any other method is a single point on those. This sort of step hasn't been checked against measurements. Where 17 of our saddles' energies from the gas were set against experiments, mostly for small molecules on silicon and metals, r²SCAN+rVV10 was off by 0.38 eV on average (70% of their mean size), and too low in 16. On the same structures the error was 0.30 eV (55%) in rev-vdW-DF2, 0.28 eV (51%) in RPBE. RPBE has no dispersion term, so can put a state that dispersion binds, as it does a large adsorbed molecule, far too high. The methods' agreement is therefore also counted without it. A value “on a cluster” is a hybrid's on the slab, corrected to the named method on a cluster that is cut from it, and so isn't independent of that hybrid's."}, {"for": ["In"], "about": "Plane-wave PAW DFT on slabs in the DFT code, with no zero-point terms. A learned potential proposed the structures, r²SCAN+rVV10 converged them, and any other method is a single point on those. This sort of step hasn't been checked against measurements. Where 17 of our saddles' energies from the gas were set against experiments, mostly for small molecules on silicon and metals, r²SCAN+rVV10 was off by 0.38 eV on average (70% of their mean size), and too low in 16. On the same structures the error was 0.30 eV (55%) in rev-vdW-DF2, 0.28 eV (51%) in RPBE. RPBE has no dispersion term, so can put a state that dispersion binds, as it does a large adsorbed molecule, far too high. The methods' agreement is therefore also counted without it."}], "members": [{"member": "Al", "note": "Its own record lists a doubt.", "r²SCAN+rVV10": 3.09, "CCSD(T) on a cluster": 3.46, "HSE06-D3(BJ)": 3.18, "rev-vdW-DF2": 2.98, "RPBE": 3.02, "ωB97M-V": 3.43}, {"member": "Ga", "note": "Its own record lists a doubt.", "r²SCAN+rVV10": 3.71, "CCSD(T) on a cluster": 4.0, "HSE06-D3(BJ)": 3.77, "rev-vdW-DF2": 3.61, "RPBE": 3.55, "ωB97M-V": 3.99}, {"member": "In", "note": "No path was found."}], "agreement": {"margin": 0.03, "all methods but CCSD(T) on a cluster and RPBE": {"on_each_member's_sign": {"agree": 2, "disagree": 0}, "on_each_pair's_order": {"agree": 1, "disagree": 0}}, "all methods": {"on_each_member's_sign": {"agree": 2, "disagree": 0}, "on_each_pair's_order": {"agree": 1, "disagree": 0}}, "HSE06-D3(BJ) against r²SCAN+rVV10": {"on_each_member's_sign": {"agree": 2, "disagree": 0}, "on_each_pair's_order": {"agree": 1, "disagree": 0}, "mean_difference": 0.075, "mean_absolute_difference_as_percent_of_the_mean_size": 2.2, "mean_absolute_difference_in_changes_between_members_as_percent_of_their_mean_size": 4.8}, "rev-vdW-DF2 against r²SCAN+rVV10": {"on_each_member's_sign": {"agree": 2, "disagree": 0}, "on_each_pair's_order": {"agree": 1, "disagree": 0}, "mean_difference": -0.105, "mean_absolute_difference_as_percent_of_the_mean_size": 3.1, "mean_absolute_difference_in_changes_between_members_as_percent_of_their_mean_size": 1.6}, "ωB97M-V against r²SCAN+rVV10": {"on_each_member's_sign": {"agree": 2, "disagree": 0}, "on_each_pair's_order": {"agree": 1, "disagree": 0}, "mean_difference": 0.31, "mean_absolute_difference_as_percent_of_the_mean_size": 9.1, "mean_absolute_difference_in_changes_between_members_as_percent_of_their_mean_size": 9.7}, "CCSD(T) on a cluster against r²SCAN+rVV10": {"on_each_member's_sign": {"agree": 2, "disagree": 0}, "on_each_pair's_order": {"agree": 1, "disagree": 0}, "mean_difference": 0.33, "mean_absolute_difference_as_percent_of_the_mean_size": 9.7, "mean_absolute_difference_in_changes_between_members_as_percent_of_their_mean_size": 12.9}, "RPBE against r²SCAN+rVV10": {"on_each_member's_sign": {"agree": 2, "disagree": 0}, "on_each_pair's_order": {"agree": 1, "disagree": 0}, "mean_difference": -0.115, "mean_absolute_difference_as_percent_of_the_mean_size": 3.4, "mean_absolute_difference_in_changes_between_members_as_percent_of_their_mean_size": 14.5}}}]}